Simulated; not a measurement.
{"material": "amorphous La₀.₉Si₀.₁O₁.₅₅ on Si", "family": "amorphous insulators on silicon, germanium and other cubic channels", "design": {"channel": "Si", "host": "La", "guest": "Si", "share": 0.1, "nitrogen": 0}, "what": "one periodic stack of amorphous La₀.₉Si₀.₁O₁.₅₅ and Si(001), with two interfaces", "formula": "La36O78Si92", "method": "A stack is periodic, with two abrupt interfaces on Si(001), and has no native oxide, interlayer, hydrogen or fixed charge. The insulator has just enough extra anions to take the electrons of the faces' cut bonds. The insulator was melted and quenched between the faces by the learned potential PET-MAD, with every mass set to 25 u, under restraints that keep the channel whole, its back bonds free of anions, the anions apart and the film unpolarised. Then r²SCAN relaxed it for up to about eight steps at one k-point, with the channel's inner planes held, and lined up the two sides by the potentials at their atoms. The insulator's edges are medians over 6 cells of the glass alone, which PET-MAD quenched and r²SCAN relaxed. They are from PBE0 with 1/ε∞ of exact exchange, in one snapshot of PET-MAD's zero-point and 300 K vibrations. The channel's edges are HSE06's at r²SCAN's lattice, with the valence edge raised as spin–orbit coupling raises r²SCAN's. The code is our DFT code, but for the channel's lattice and spin–orbit shift and the glass's ε∞, which are VASP's.", "check_against_measurements": {"summary": "This method failed its check, against internal photoemission from one group on 12 channels and photoemission from seven groups on silicon. Between channels, a change in the insulator's conduction edge over the channel's valence edge was 0.68 eV off (root mean square), where 0.5 was allowed and predicting no change gives 0.70. A change of insulator was 0.69 eV off for electrons, against 0.64, and 0.87 for holes, against 0.92. Without silica, both were about twice as far off as predicting no change. Against internal photoemission, the conduction edges of insulators other than silica lay 0.5 eV too low on silicon, on average, and 0.5 eV too high on germanium. Barriers for holes were 0.7 eV too high on average, and Al₂O₃'s and HfO₂'s on silicon 0.9 to 2.3 eV too high. Nine of the alloy channels weren't compared, SiGe among them. The channel's gap, which the barrier for electrons subtracts, is unchecked, as are the density, the permittivity and the bonds.", "properties": {}}, "caveats": ["The potential feels no long-range field, and it sets where the ions near the interface end up, and so the interface's dipole. Melting eight pairs again in r²SCAN moved their mean barriers by up to 0.7 eV, and the standard errors leave that out.", "A stack has a gap if r²SCAN gives it over 0.3 eV at its one k-point. The others are averaged in, and the mean is unsound if they are the majority.", "By our own rule, a cell is partly crystallised if its cations' strongest Bragg peak is over half a perfect crystal's. Glassy ones have 0.15 to 0.4 of it, and some lie between.", "The hybrid's gaps of these glasses can miss those of real films by about 2 eV either way. Silica's is 9.9 eV against a measured 8.9 (Afanas'ev and Stesmans, 2000)."], "against_photoemission": "This very pair wasn't compared. In the check's AlLaO₃ on Si, the insulator's conduction edge over the channel's valence edge is within 0.1 eV of one group's measured value, and the barrier for holes is 0.36 eV above what follows from that group's gap of the insulator. In the check's LaLuO₃ on Si, the insulator's conduction edge over the channel's valence edge is 0.12 eV below one group's measured value, and the barrier for holes is 0.21 eV above what follows from that group's gap of the insulator. In the check's LaScO₃ on Si, the insulator's conduction edge over the channel's valence edge is 0.18 eV below one group's measured value, and the barrier for holes is within 0.1 eV of what follows from that group's gap of the insulator. This design may miss by another amount.", "this_stack": {"electron_barrier_ev": 1.791, "hole_barrier_ev": 2.535, "r2scan_gap_at_one_k_point_ev": 1.218}, "mean_of_all_stacks": {"electron_barrier_ev": 1.986, "hole_barrier_ev": 2.338, "percent_with_a_gap": 100.0}, "partly_crystallised": false, "strongest_bragg_peak_of_the_cations": 0.243, "mean_atom_of_the_channel_faces": {"bonds_to_insulator_anions": 2.0, "bonds_to_insulator_cations": 0.0, "bonds_along_the_face": 0.0, "share_with_under_four_bonds": 0.0}, "largest_force_left_ev_angstrom": 0.109, "quench_ps": 14.1, "structure_from_learned_potential": {"lattice_angstrom": [[10.88, 0.0, 0.0], [0.0, 10.88, 0.0], [0.0, 0.0, 31.402]], "sites_fractional": [["Si", 0.0254, 0.0147, 0.432], ["Si", 0.241, 0.2222, 0.4318], ["Si", 0.9961, 0.4768, 0.4299], ["Si", 0.2873, 0.7661, 0.4329], ["Si", 0.4903, 0.9784, 0.4358], ["Si", 0.7848, 0.2672, 0.4337], ["Si", 0.5245, 0.5214, 0.4329], ["Si", 0.7404, 0.7183, 0.4353], ["Si", 0.1369, 0.369, 0.3887], ["Si", 0.3828, 0.1155, 0.3898], ["Si", 0.1342, 0.87, 0.391], ["Si", 0.3869, 0.6264, 0.3882], ["Si", 0.6327, 0.3729, 0.3921], ["Si", 0.8818, 0.1222, 0.3898], ["Si", 0.6346, 0.8709, 0.3936], ["Si", 0.8795, 0.6181, 0.3893], ["Si", 0.0033, 0.2503, 0.346], ["Si", 0.2514, 0.999, 0.3461], ["Si", 0.002, 0.75, 0.3475], ["Si", 0.2547, 0.5027, 0.3467], ["Si", 0.5029, 0.2506, 0.348], ["Si", 0.751, 0.9994, 0.348], ["Si", 0.5073, 0.7555, 0.3463], ["Si", 0.7505, 0.4982, 0.3461], ["Si", 0.125, 0.125, 0.3032], ["Si", 0.375, 0.375, 0.3032], ["Si", 0.125, 0.625, 0.3032], ["Si", 0.375, 0.875, 0.3032], ["Si", 0.625, 0.125, 0.3032], ["Si", 0.875, 0.375, 0.3032], ["Si", 0.625, 0.625, 0.3032], ["Si", 0.875, 0.875, 0.3032], ["Si", 0.0, 0.0, 0.2599], ["Si", 0.25, 0.25, 0.2599], ["Si", 0.0, 0.5, 0.2599], ["Si", 0.25, 0.75, 0.2599], ["Si", 0.5, 0.0, 0.2599], ["Si", 0.75, 0.25, 0.2599], ["Si", 0.5, 0.5, 0.2599], ["Si", 0.75, 0.75, 0.2599], ["Si", 0.125, 0.375, 0.2165], ["Si", 0.375, 0.125, 0.2165], ["Si", 0.125, 0.875, 0.2165], ["Si", 0.375, 0.625, 0.2165], ["Si", 0.625, 0.375, 0.2165], ["Si", 0.875, 0.125, 0.2165], ["Si", 0.625, 0.875, 0.2165], ["Si", 0.875, 0.625, 0.2165], ["Si", 0.0, 0.25, 0.1732], ["Si", 0.25, 0.0, 0.1732], ["Si", 0.0, 0.75, 0.1732], ["Si", 0.25, 0.5, 0.1732], ["Si", 0.5, 0.25, 0.1732], ["Si", 0.75, 0.0, 0.1732], ["Si", 0.5, 0.75, 0.1732], ["Si", 0.75, 0.5, 0.1732], ["Si", 0.125, 0.125, 0.1299], ["Si", 0.375, 0.375, 0.1299], ["Si", 0.125, 0.625, 0.1299], ["Si", 0.375, 0.875, 0.1299], ["Si", 0.625, 0.125, 0.1299], ["Si", 0.875, 0.375, 0.1299], ["Si", 0.625, 0.625, 0.1299], ["Si", 0.875, 0.875, 0.1299], ["Si", 0.0006, 0.9985, 0.0863], ["Si", 0.2469, 0.2518, 0.0879], ["Si", 0.9985, 0.5003, 0.0855], ["Si", 0.2489, 0.7515, 0.0844], ["Si", 0.5001, 0.9977, 0.0855], ["Si", 0.7519, 0.2487, 0.0857], ["Si", 0.4976, 0.5025, 0.0862], ["Si", 0.7471, 0.7522, 0.086], ["Si", 0.1214, 0.3704, 0.0426], ["Si", 0.3684, 0.1242, 0.0456], ["Si", 0.1238, 0.8773, 0.0403], ["Si", 0.3724, 0.6255, 0.0402], ["Si", 0.6254, 0.3758, 0.0439], ["Si", 0.8748, 0.12, 0.0421], ["Si", 0.6205, 0.8722, 0.0398], ["Si", 0.8737, 0.6283, 0.0425], ["Si", 0.015, 0.2268, 0.9985], ["Si", 0.2291, 0.0268, 0.9987], ["Si", 0.9805, 0.7689, 0.9976], ["Si", 0.2652, 0.4758, 1.0], ["Si", 0.4806, 0.2622, 0.0048], ["Si", 0.7659, 0.9799, 0.9979], ["Si", 0.5136, 0.7285, 0.9946], ["Si", 0.7279, 0.5213, 0.001], ["O", 0.2435, 0.7088, 0.478], ["La", 0.1315, 0.1194, 0.5277], ["O", 0.2435, 0.1014, 0.5965], ["O", 0.4369, 0.149, 0.8701], ["O", 0.7207, 0.4486, 0.5498], ["O", 0.2905, 0.9892, 0.9537], ["O", 0.6145, 0.6928, 0.8249], ["O", 0.8916, 0.373, 0.4462], ["O", 0.6266, 0.1632, 0.5623], ["O", 0.7463, 0.2235, 0.4809], ["O", 0.8532, 0.1735, 0.76], ["O", 0.9434, 0.0586, 0.8832], ["O", 0.4242, 0.3623, 0.5539], ["La", 0.229, 0.7094, 0.8789], ["O", 0.1211, 0.1262, 0.9812], ["La", 0.4149, 0.2572, 0.72], ["O", 0.1648, 0.892, 0.6366], ["O", 0.5356, 0.0412, 0.4791], ["La", 0.9158, 0.2191, 0.833], ["O", 0.2892, 0.255, 0.4794], ["O", 0.3777, 0.3714, 0.9911], ["La", 0.736, 0.2584, 0.9261], ["O", 0.2763, 0.6366, 0.8055], ["O", 0.4764, 0.7656, 0.9463], ["La", 0.5639, 0.307, 0.8268], ["La", 0.9074, 0.3692, 0.5298], ["La", 0.779, 0.0119, 0.5423], ["O", 0.6462, 0.8722, 0.8786], ["O", 0.9527, 0.2842, 0.9566], ["O", 0.5968, 0.1931, 0.7579], ["O", 0.32, 0.9173, 0.8676], ["La", 0.15, 0.0607, 0.8922], ["La", 0.0783, 0.1744, 0.7359], ["O", 0.4966, 0.6033, 0.6182], ["La", 0.8948, 0.5537, 0.8241], ["O", 0.2273, 0.6595, 0.7206], ["O", 0.9647, 0.7164, 0.6705], ["La", 0.5682, 0.1054, 0.6293], ["O", 0.7851, 0.8678, 0.8082], ["La", 0.7428, 0.335, 0.7275], ["O", 0.1181, 0.0813, 0.8087], ["La", 0.0061, 0.8999, 0.7939], ["O", 0.4673, 0.7249, 0.6995], ["La", 0.6226, 0.6033, 0.9006], ["O", 0.1967, 0.3495, 0.7115], ["O", 0.9346, 0.1504, 0.5482], ["Si", 0.2525, 0.9535, 0.6], ["La", 0.2162, 0.4128, 0.8198], ["O", 0.5101, 0.4632, 0.722], ["La", 0.7584, 0.6629, 0.5528], ["O", 0.2861, 0.0801, 0.728], ["La", 0.0271, 0.7513, 0.5012], ["O", 0.9581, 0.9709, 0.7237], ["O", 0.7449, 0.9832, 0.6216], ["La", 0.0815, 0.6751, 0.6044], ["O", 0.533, 0.9831, 0.6909], ["O", 0.5545, 0.9197, 0.7971], ["O", 0.5216, 0.2046, 0.9592], ["O", 0.0226, 0.7185, 0.9514], ["La", 0.2656, 0.4636, 0.5178], ["O", 0.0854, 0.5567, 0.8645], ["O", 0.2594, 0.6395, 0.5625], ["O", 0.0513, 0.6816, 0.7748], ["La", 0.363, 0.3313, 0.9128], ["La", 0.9491, 0.9683, 0.6531], ["O", 0.0074, 0.3945, 0.7799], ["La", 0.3634, 0.5464, 0.673], ["O", 0.9902, 0.9654, 0.4792], ["O", 0.7184, 0.0281, 0.952], ["O", 0.6498, 0.2695, 0.6631], ["O", 0.053, 0.524, 0.4744], ["La", 0.0542, 0.5182, 0.7152], ["O", 0.628, 0.6233, 0.4497], ["O", 0.9642, 0.58, 0.552], ["La", 0.5313, 0.2534, 0.5032], ["O", 0.7065, 0.4553, 0.7889], ["La", 0.349, 0.0427, 0.808], ["O", 0.1269, 0.1248, 0.4446], ["O", 0.1767, 0.2708, 0.8769], ["O", 0.4562, 0.4657, 0.4738], ["O", 0.2164, 0.5029, 0.9522], ["La", 0.3267, 0.892, 0.7], ["La", 0.1825, 0.295, 0.6297], ["Si", 0.8246, 0.6683, 0.6771], ["O", 0.0639, 0.8371, 0.8643], ["O", 0.3893, 0.8697, 0.4507], ["La", 0.572, 0.4096, 0.6041], ["O", 0.7343, 0.7636, 0.7027], ["La", 0.3978, 0.7814, 0.5383], ["O", 0.3893, 0.3317, 0.6467], ["Si", 0.2009, 0.7063, 0.7692], ["O", 0.6013, 0.8064, 0.5588], ["O", 0.8213, 0.6547, 0.8863], ["Si", 0.6463, 0.8397, 0.8282], ["La", 0.8713, 0.8637, 0.9024], ["O", 0.8275, 0.5391, 0.7041], ["O", 0.036, 0.1625, 0.6632], ["O", 0.2132, 0.9055, 0.552], ["La", 0.9926, 0.4937, 0.928], ["O", 0.8813, 0.3939, 0.873], ["O", 0.623, 0.6233, 0.9843], ["La", 0.5893, 0.793, 0.6401], ["O", 0.7173, 0.1933, 0.8568], ["O", 0.8115, 0.7514, 0.4792], ["La", 0.489, 0.9887, 0.9172], ["O", 0.3634, 0.2703, 0.7922], ["O", 0.7631, 0.6517, 0.6298], ["La", 0.5988, 0.6291, 0.7523], ["O", 0.1428, 0.5105, 0.6444], ["O", 0.3663, 0.4817, 0.8659], ["O", 0.9245, 0.8304, 0.5608], ["O", 0.8721, 0.8736, 0.9837], ["O", 0.5887, 0.3961, 0.8967], ["O", 0.7759, 0.4726, 0.9553], ["La", 0.6988, 0.0089, 0.7464], ["O", 0.3925, 0.9055, 0.61], ["O", 0.2266, 0.8538, 0.7696], ["O", 0.1245, 0.3267, 0.5522]]}, "structure_after_r2scan": {"lattice_angstrom": [[10.88, 0.0, 0.0], [0.0, 10.88, 0.0], [0.0, 0.0, 31.402]], "sites_fractional": [["Si", 0.0224, 0.015, 0.4312], ["Si", 0.2371, 0.2224, 0.4319], ["Si", 0.9929, 0.4787, 0.4302], ["Si", 0.2876, 0.7681, 0.435], ["Si", 0.4918, 0.979, 0.4367], ["Si", 0.7802, 0.2712, 0.4339], ["Si", 0.5211, 0.5238, 0.4327], ["Si", 0.7375, 0.7191, 0.4351], ["Si", 0.1345, 0.3706, 0.3892], ["Si", 0.3821, 0.1165, 0.3908], ["Si", 0.1337, 0.8698, 0.3917], ["Si", 0.3839, 0.6292, 0.3887], ["Si", 0.6301, 0.3752, 0.3918], ["Si", 0.8775, 0.1236, 0.3904], ["Si", 0.6328, 0.871, 0.3935], ["Si", 0.8777, 0.6193, 0.3894], ["Si", 0.0019, 0.2498, 0.3463], ["Si", 0.2517, 0.9991, 0.3465], ["Si", 0.002, 0.7499, 0.3475], ["Si", 0.2538, 0.5028, 0.3468], ["Si", 0.502, 0.2502, 0.3479], ["Si", 0.7499, 0.9991, 0.3477], ["Si", 0.5061, 0.7553, 0.3461], ["Si", 0.7501, 0.4987, 0.3459], ["Si", 0.125, 0.125, 0.3032], ["Si", 0.375, 0.375, 0.3032], ["Si", 0.125, 0.625, 0.3032], ["Si", 0.375, 0.875, 0.3032], ["Si", 0.625, 0.125, 0.3032], ["Si", 0.875, 0.375, 0.3032], ["Si", 0.625, 0.625, 0.3032], ["Si", 0.875, 0.875, 0.3032], ["Si", 0.0, 0.0, 0.2599], ["Si", 0.25, 0.25, 0.2599], ["Si", 0.0, 0.5, 0.2599], ["Si", 0.25, 0.75, 0.2599], ["Si", 0.5, 0.0, 0.2599], ["Si", 0.75, 0.25, 0.2599], ["Si", 0.5, 0.5, 0.2599], ["Si", 0.75, 0.75, 0.2599], ["Si", 0.125, 0.375, 0.2165], ["Si", 0.375, 0.125, 0.2165], ["Si", 0.125, 0.875, 0.2165], ["Si", 0.375, 0.625, 0.2165], ["Si", 0.625, 0.375, 0.2165], ["Si", 0.875, 0.125, 0.2165], ["Si", 0.625, 0.875, 0.2165], ["Si", 0.875, 0.625, 0.2165], ["Si", 0.0, 0.25, 0.1732], ["Si", 0.25, 0.0, 0.1732], ["Si", 0.0, 0.75, 0.1732], ["Si", 0.25, 0.5, 0.1732], ["Si", 0.5, 0.25, 0.1732], ["Si", 0.75, 0.0, 0.1732], ["Si", 0.5, 0.75, 0.1732], ["Si", 0.75, 0.5, 0.1732], ["Si", 0.125, 0.125, 0.1299], ["Si", 0.375, 0.375, 0.1299], ["Si", 0.125, 0.625, 0.1299], ["Si", 0.375, 0.875, 0.1299], ["Si", 0.625, 0.125, 0.1299], ["Si", 0.875, 0.375, 0.1299], ["Si", 0.625, 0.625, 0.1299], ["Si", 0.875, 0.875, 0.1299], ["Si", 0.9986, 0.0002, 0.0863], ["Si", 0.2465, 0.2524, 0.0884], ["Si", 0.9964, 0.5028, 0.086], ["Si", 0.2468, 0.7535, 0.0847], ["Si", 0.4982, 0.9998, 0.0859], ["Si", 0.7495, 0.2505, 0.0862], ["Si", 0.4958, 0.5038, 0.0863], ["Si", 0.7464, 0.7531, 0.0862], ["Si", 0.1188, 0.3719, 0.0447], ["Si", 0.3672, 0.1257, 0.0454], ["Si", 0.1215, 0.8794, 0.0401], ["Si", 0.369, 0.6275, 0.0409], ["Si", 0.6229, 0.3767, 0.044], ["Si", 0.8712, 0.1226, 0.0428], ["Si", 0.6189, 0.8746, 0.0409], ["Si", 0.8719, 0.6297, 0.0421], ["Si", 0.0105, 0.233, 0.0004], ["Si", 0.224, 0.0322, 0.9989], ["Si", 0.9763, 0.7729, 0.9973], ["Si", 0.2597, 0.4769, 0.0019], ["Si", 0.4765, 0.2658, 0.0044], ["Si", 0.762, 0.983, 0.9986], ["Si", 0.5108, 0.7326, 0.9963], ["Si", 0.7235, 0.5238, 0.0012], ["O", 0.2442, 0.7088, 0.4801], ["La", 0.1112, 0.1199, 0.5273], ["O", 0.2221, 0.1053, 0.5961], ["O", 0.419, 0.1567, 0.8703], ["O", 0.7042, 0.4562, 0.5505], ["O", 0.2821, 0.9963, 0.9532], ["O", 0.6172, 0.7018, 0.8227], ["O", 0.8898, 0.3741, 0.4469], ["O", 0.6082, 0.1691, 0.561], ["O", 0.7361, 0.2333, 0.4812], ["O", 0.8344, 0.1885, 0.759], ["O", 0.931, 0.0809, 0.8887], ["O", 0.4116, 0.3703, 0.553], ["La", 0.2222, 0.7183, 0.8767], ["O", 0.1163, 0.133, 0.9829], ["La", 0.3932, 0.2774, 0.7196], ["O", 0.1471, 0.8973, 0.636], ["O", 0.5445, 0.0429, 0.4789], ["La", 0.9007, 0.2257, 0.8317], ["O", 0.283, 0.2558, 0.4798], ["O", 0.3724, 0.374, 0.9916], ["La", 0.7312, 0.2645, 0.9252], ["O", 0.2764, 0.6449, 0.8013], ["O", 0.4745, 0.7734, 0.9482], ["La", 0.5538, 0.3117, 0.8257], ["La", 0.8883, 0.3702, 0.5309], ["La", 0.7486, 0.0159, 0.5405], ["O", 0.6323, 0.8788, 0.8778], ["O", 0.9463, 0.2958, 0.9598], ["O", 0.5777, 0.2042, 0.7557], ["O", 0.3118, 0.9219, 0.866], ["La", 0.1376, 0.0721, 0.8918], ["La", 0.0606, 0.1868, 0.735], ["O", 0.4781, 0.6293, 0.6083], ["La", 0.874, 0.5627, 0.8233], ["O", 0.2138, 0.6688, 0.7177], ["O", 0.9476, 0.7273, 0.6728], ["La", 0.5488, 0.1231, 0.6287], ["O", 0.7817, 0.8859, 0.8109], ["La", 0.7237, 0.3482, 0.7257], ["O", 0.1009, 0.0917, 0.8084], ["La", 0.9968, 0.9061, 0.7909], ["O", 0.4498, 0.7397, 0.6954], ["La", 0.6096, 0.6141, 0.9001], ["O", 0.1789, 0.3589, 0.7124], ["O", 0.9165, 0.1498, 0.5484], ["Si", 0.235, 0.9575, 0.5991], ["La", 0.1987, 0.4267, 0.8205], ["O", 0.4857, 0.4821, 0.7175], ["La", 0.7458, 0.6719, 0.5519], ["O", 0.2695, 0.0945, 0.7277], ["La", 0.0233, 0.7557, 0.5021], ["O", 0.9314, 0.9836, 0.7223], ["O", 0.7261, 0.9954, 0.6221], ["La", 0.0524, 0.6818, 0.6053], ["O", 0.5196, 0.9976, 0.689], ["O", 0.5483, 0.9263, 0.7953], ["O", 0.5169, 0.2109, 0.9584], ["O", 0.0185, 0.7228, 0.9512], ["La", 0.2485, 0.4664, 0.5161], ["O", 0.0699, 0.5703, 0.8627], ["O", 0.2329, 0.6352, 0.5654], ["O", 0.0463, 0.6892, 0.7755], ["La", 0.3543, 0.3469, 0.9121], ["La", 0.9326, 0.9839, 0.6505], ["O", 0.9938, 0.4039, 0.7812], ["La", 0.3434, 0.5659, 0.6663], ["O", 0.9872, 0.966, 0.4785], ["O", 0.7109, 0.0317, 0.9532], ["O", 0.6311, 0.2883, 0.6606], ["O", 0.0493, 0.5311, 0.474], ["La", 0.0393, 0.5286, 0.7156], ["O", 0.6268, 0.6226, 0.4501], ["O", 0.9441, 0.5807, 0.5515], ["La", 0.5171, 0.2601, 0.5017], ["O", 0.6842, 0.4622, 0.7876], ["La", 0.3364, 0.053, 0.8071], ["O", 0.1228, 0.1257, 0.444], ["O", 0.1669, 0.2863, 0.878], ["O", 0.4489, 0.4689, 0.473], ["O", 0.205, 0.5038, 0.955], ["La", 0.3127, 0.9092, 0.6972], ["La", 0.1624, 0.305, 0.6277], ["Si", 0.8076, 0.6788, 0.6788], ["O", 0.0486, 0.8587, 0.8641], ["O", 0.3887, 0.8729, 0.4518], ["La", 0.5551, 0.4257, 0.6026], ["O", 0.7154, 0.7733, 0.7043], ["La", 0.3877, 0.7683, 0.5461], ["O", 0.3671, 0.3491, 0.6454], ["Si", 0.195, 0.7154, 0.7668], ["O", 0.5965, 0.8284, 0.5582], ["O", 0.8099, 0.663, 0.887], ["Si", 0.641, 0.85, 0.8272], ["La", 0.8595, 0.8773, 0.9007], ["O", 0.8118, 0.5504, 0.7061], ["O", 0.017, 0.1773, 0.6624], ["O", 0.2013, 0.9051, 0.5515], ["La", 0.9845, 0.5021, 0.9267], ["O", 0.8676, 0.4001, 0.8722], ["O", 0.6171, 0.6253, 0.9859], ["La", 0.582, 0.8124, 0.6395], ["O", 0.703, 0.1956, 0.857], ["O", 0.8062, 0.7562, 0.4792], ["La", 0.4791, 0.998, 0.9161], ["O", 0.3495, 0.2871, 0.7938], ["O", 0.7478, 0.6602, 0.6312], ["La", 0.5698, 0.6431, 0.7511], ["O", 0.1181, 0.5162, 0.6452], ["O", 0.3428, 0.5138, 0.8712], ["O", 0.9122, 0.8307, 0.5624], ["O", 0.8686, 0.8782, 0.9841], ["O", 0.5748, 0.4076, 0.8954], ["O", 0.7689, 0.4767, 0.9551], ["La", 0.6876, 0.0211, 0.7441], ["O", 0.3754, 0.9141, 0.6114], ["O", 0.2184, 0.8636, 0.7677], ["O", 0.1063, 0.3295, 0.5504]]}, "definitions": "The barrier for holes is the channel's valence edge less the insulator's, and that for electrons is the insulator's conduction edge less the channel's. By our own rule, the glass's valence edge passes over one filled level for every 20 anions, which in oxides usually puts it 0.2 to 0.7 eV under the highest, and with nitrogen can put it further. Its conduction edge passes over up to as many empty levels that are spread over fewer than ten atoms.", "run_times": ["r²SCAN and HSE06 on the channel's crystal in our DFT code (8 atoms): 26 s on 16 vCPUs (Intel Xeon).", "melt, quench and vibrations of the glass with PET-MAD, 6 runs (97 atoms): 786 to 857 s each on 4 vCPUs (Intel Xeon).", "r²SCAN relaxation of the glass in our DFT code, 6 runs (97 atoms): 129 to 767 s each on 16 vCPUs (AMD EPYC, Intel Xeon).", "levels of the glass in our DFT code, once with HSE06 and twice with dielectric-dependent PBE0, 6 runs (97 atoms): 252 to 488 s each on 16 vCPUs (AMD EPYC, Intel Xeon).", "melt and quench of the insulator on the channel with PET-MAD, 10 runs (206 atoms): 1,014 to 1,780 s each on 16 vCPUs (AMD EPYC).", "r²SCAN relaxation of the stack in our DFT code, 10 runs (206 atoms): 138 to 245 s each on 16 vCPUs (AMD EPYC, Intel Xeon)."]}